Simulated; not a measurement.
{"formula": "Ba4SbAsO", "space_group": "I4mm", "property": "second-order optical susceptibility", "method": {"name": "r²SCAN perturbation theory to third order, for the electrons at low frequency with the ions held, on the structure from r²SCAN+rVV10", "program": "The DFT code, with our own scripts for the figures over directions", "known_error": "In our tests on CdTe, ZnGeP₂, GaAs and ZnO, whose gaps in r²SCAN are under 1.5 eV, the largest entries were 1.2, 1.2, 1.35 and 3.2 times those measured with infrared light (ZnO's by Zu et al., arXiv:2304.14532), and a smaller entry was far rougher."}, "notes": ["The response has local fields but no excitons, and keeps r²SCAN's own gap, which is about 1.0 eV on its k-mesh, though a mesh can miss the band edges.", "d is half of χ⁽²⁾, in Voigt's notation with x, y and z along a, b and c. Symmetry, and Kleinman's at low frequency, gives the entries that aren't listed, and all change sign in the inverted crystal.", "A powder's d is Kurtz and Perry's root mean square over orientations, which ignores phase matching. The largest d is a size, without its sign.", "The values leave out spin–orbit coupling.", "The remaining notes are on the crystal's structure and ground state.", "Without spin–orbit coupling, a narrow gap in r²SCAN+rVV10 of a compound of Sb, Te, Hg or Tl can be too wide as well as too narrow.", "With spin–orbit coupling a gap in r²SCAN+rVV10 is usually too narrow, so it needn't be nearer the real one than the gap without."], "values": {"powder_d_pm_per_V": 19.6, "largest_d_with_pump_and_harmonic_polarised_alike_pm_per_V": 38.0, "light_polarised_for_that_d": "along c", "d_pm_per_V": {"d33": 38.0, "d31": -17.2}, "refractive_indices_for_light_polarised": {"across c": 2.794, "along c": 2.744}, "miller_ratio_pm_per_V": 0.065}, "structure": {"cell": {"a": 5.152, "c": 18.189}, "sites": [["Ba", "2a", 0, 0, 0], ["Ba", "2a", 0, 0, 0.3555], ["Ba", "4b", 0, 0.5, 0.163], ["Sb", "2a", 0, 0, 0.8051], ["As", "2a", 0, 0, 0.5342], ["O", "2a", 0, 0, 0.1422]], "relaxed_in": "r²SCAN+rVV10", "starting_structure": "a calculated one from the Open Quantum Materials Database"}, "ground_state": {"method": "r²SCAN+rVV10", "program": "dft", "energy_above_hull_meV_per_atom": 0, "magnetic_order": "none"}, "notes_on_the_results": {"notes": ["Miller's ratio is the powder's d over the cube of the mean linear susceptibility. The run bounds its own numerical error at 0.03 pm/V in an entry of d."]}, "run_times": {"this_property": ["r²SCAN DFPT Raman tensors and χ⁽²⁾ with their ground state (7 atoms, 5×5×5 k-mesh, 11×11×11 k-mesh for the density and further k-points of its own for the field's response): 6.7 min on 16 vCPUs (AMD EPYC)."]}}